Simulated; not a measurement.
{"formula": "Sc6In2CN", "space_group": "Fm-3m", "property": "relaxed structure and formation energy", "method": {"name": "r²SCAN", "program": "dft", "known_error": "On alloys and other crystals with few anions or none in our tests, it missed measured formation enthalpies by 0.05 eV per atom and volumes by 1.5% on average. Its competing phases and elements may have used any of our builds. Put on one zero, their energies agreed within 0.13 meV per atom in nine of ten, but about one magnetic run in fifty ended in another state."}, "notes": ["A learned potential took the relaxation's first steps, and DFT finished it. No distortion of lower symmetry was looked for, except any that an order of spins or orbitals brings, so the crystal may be unstable against one.", "The hull is built from a list of measured and predicted phases of these elements, in the same method. Most of those were relaxed by a learned potential and then loosely by DFT, which in a few left the potential's cell as it was.", "In our tests the cohesive energies of 22 transition metals missed by 0.4 eV per atom on average, and a compound carries its elements' errors in proportion.", "The states at the Fermi level are averaged over about 0.1 eV.", "Our list of phases has no other structure of this formula, so none was compared."], "structure": {"cell": {"a": 8.995}, "sites": [["Sc", "24e", 0.2507, 0, 0], ["In", "8c", 0.25, 0.25, 0.25], ["C", "4a", 0, 0, 0], ["N", "4b", 0.5, 0.5, 0.5]], "relaxed_in": "r²SCAN", "before_relaxation": {"source": "a calculated one from the Alexandria database", "space_group": "Fm-3m", "cell": {"a": 9.03}, "sites": [["Sc", "24e", 0.2506, 0, 0], ["In", "8c", 0.25, 0.25, 0.25], ["C", "4a", 0, 0, 0], ["N", "4b", 0.5, 0.5, 0.5]]}}, "values": {"formation_energy_eV_per_atom": -1.051, "energy_above_hull_meV_per_atom": 0, "cohesive_energy_eV_per_atom": 5.19, "band_gap_eV": 0.0, "states_at_fermi_level_per_eV_per_atom": 0.38, "unenhanced_sommerfeld_coefficient_mJ_per_K2_per_mol_of_atoms": 0.91, "density_g_per_cm3": 4.79, "volume_Å3_per_atom": 18.2, "magnetic_order": "none", "dimensions_of_bonding": 3, "is_polar": false, "nearest_neighbours_Å": {"Sc–N": 2.24, "Sc–C": 2.26, "Sc–In": 3.18}, "neighbours": {"Sc": "1 N at 2.24 Å, 1 C at 2.26 Å (N–Sc–C 180°), 8 Sc (4 at 3.17 and 4 at 3.19 Å) and 4 In at 3.18 Å", "In": "12 Sc at 3.18 Å [cuboctahedron]", "C": "6 Sc at 2.26 Å [CSc₆ octahedron]", "N": "6 Sc at 2.24 Å [NSc₆ octahedron]"}, "lowest_mixture_of_other_formulas": [{"formula": "Sc3InC", "space_group": "Pm-3m", "share_of_atoms": 0.5, "formation_energy_eV_per_atom": -0.812, "structure_is_from": "the Materials Project"}, {"formula": "Sc3InN", "space_group": "Pm-3m", "share_of_atoms": 0.5, "formation_energy_eV_per_atom": -1.271, "structure_is_from": "the Materials Project"}], "energy_above_that_mixture_meV_per_atom": -10}, "notes_on_the_results": {"notes": ["The formation energy is relative to hcp Sc (ferromagnetic in r²SCAN, unlike the real metal; the moments lower that metal by about 40 meV per Sc atom), tetragonal In, graphite and N₂ molecules.", "The relaxed crystal is itself among the listed phases, one from Alexandria.", "No lower state came from starting with parallel spins."]}, "run_times": {"relaxation_and_ground_state": ["The learned potential PET-MAD, first guess at the structure, which DFT may not use (10 atoms): 9 s on 4 vCPUs (Intel Xeon).", "r²SCAN single point, 5 runs (10 atoms): from 6 s (6×6×6 k-mesh, light settings) to 10 s (6×6×6 k-mesh, spin-polarised, light settings) on 4 vCPUs (AMD EPYC), summing to 41 s.", "r²SCAN relaxation (10 atoms, 6×6×6 k-mesh, 4 steps): 12 s on 4 vCPUs (AMD EPYC).", "r²SCAN single point with band energies (10 atoms, 6×6×6 k-mesh, bands at 68 k-points): 14 s on 4 vCPUs (AMD EPYC).", "Together these used 5.1 vCPU-minutes."]}}